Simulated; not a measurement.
{"fragment": "CHCHO", "formula": "C2H2O", "face": "Ir(211)", "about": "Part of a network of reactions for the thermal atomic layer deposition of Ir on itself. The slab was cut from the crystal at rev-vdW-DF2's lattice (a = 3.859 Å), and is 8.5 Å thick, with its lowest 50% of atoms held. It has (111) terraces three atoms wide, between (100) steps. In rev-vdW-DF2's tests of this slab with Cl, CO and an adatom, a finer k-mesh than the energies' moved an energy of adsorption by up to 0.008 eV (0.4%), a wider cell (where the site was the same) by 0.009 eV (0.5%), and more held layers by 0.02 eV (1.2%), where the percentages are of those energies' mean size.", "method": "Plane-wave PAW DFT. rev-vdW-DF2 made the structures and vibrations, from starts that learned potentials proposed, and r²SCAN+rVV10, optB88-vdW and RPBE are single points on those structures. optB88-vdW is close kin to rev-vdW-DF2, so their agreement shows little, and RPBE has no dispersion, so it binds large fragments too weakly. A star marks what is adsorbed. Each fragment is alone in its cell on a clean face, where a film that grows is crowded and rough. Energies are electronic, with no zero-point energy unless they say so. The slab is Ir72, with its lowest 36 atoms held, in a cell of 1.09 nm² by 25 Å, with a dipole correction. Its k-mesh is 2×2 shifted for structures and 3×3 shifted for energies, which are extrapolated from a Gaussian smearing of 0.2 eV. Each energy had a search for lower electronic states. rev-vdW-DF2's also tested for a magnet, and the other methods have spin only where it found one. Free molecules and solids were relaxed in rev-vdW-DF2 too, in cells and meshes of their own, and each method has one cutoff for them and the slab. Atoms count as bonded within 1.22 times the sum of their covalent radii plus 0.1 Å, and hollows of different stacking aren't told apart. Wavenumbers are with the slab held still, so by the reduced mass the stretch of a bond to one of its atoms is too low, by up to about half where that atom is much the lighter.", "search": "The learned potential PET-MAD relaxed 112 starts, which were made by docking it at random sites. It then tried 64 changes to the lowest. Another learned potential relaxed 144 more starts. DFT relaxed 4 of the proposed structures.", "known_errors": ["Against 9 binding energies of H, O and small molecules on Ru, Rh and Ir, derived from measurements, the mean absolute error was 0.33 eV (29% of the mean size) in rev-vdW-DF2, 0.49 (43%) in r²SCAN+rVV10, 0.33 (29%) in optB88-vdW and 0.29 (25%) in RPBE. In rev-vdW-DF2, all of them were too strong. RPBE's error is mostly that of NH₃ and two alkanes, which it binds too weakly or not at all. In rev-vdW-DF2, 7 differences between them of over 0.2 eV (0.61 on average) were 25% off, and 100% had the right sign. So rev-vdW-DF2 missed our pass mark (0.2 eV and 25%, with differences under 50% off and 85% right in sign). Trends between faces are barely tested. No measured case had a halogen, a precursor or a large ligand, or was on Mo or a compound.", "A random 75 early fragments were searched again, about three times as hard and from another seed. In rev-vdW-DF2 that found a state over 0.1 eV lower (3% of a mean formation energy) in 6 of them, by at most 0.8 eV. The larger ones among them had had about 50 to 65 starts on PET-MAD, where later ones have 112."], "first_starts_that_became_something_else_on_PET-MAD": {"CHCO* + H*": 8, "CH2CO*": 2, "CCHO* + H*": 1}, "formation_energy_eV": {"reaction": "2 CH4(g) + H2O(g) → CHCHO* + 4 H2(g)", "rev-vdW-DF2": 1.54, "r²SCAN+rVV10": 1.69, "optB88-vdW": 1.5, "RPBE": 2.48, "range": "0.98 eV, 54% of their mean size (0.19 eV without RPBE)", "signs": "agree"}, "in_rev-vdW-DF2": {"bonded": "C to 2 Ir; O to 1 Ir", "bonds_to_the_slab_Å": {"C1–Ir(s)": [2.1, 2.1], "O5–Ir(s)": [2.11]}, "own_bonds_Å": {"C1–H2": 1.1, "C1–C3": 1.43, "C3–H4": 1.1, "C3–O5": 1.27}, "bader_charge_e": -0.44, "bader_charges_e": {"C1": -0.3, "H2": 0.06, "C3": 0.77, "H4": 0.07, "O5": -1.03}, "work_function_eV": {"clean": 5.53, "with_it": 5.06}, "d_band_centre_of_the_bonded_atoms_when_clean_eV": -2.03, "largest_move_of_a_slab_atom_Å": 0.07, "wavenumbers_cm-1": "127 159 288 323 328 488 694 793 926 1005 1189 1305 1428 2950 2995", "poses_and_their_eV_above_it_on_the_structures_mesh": [["C to 2 Ir; O to 1 Ir", 0.0], ["C to 1 Ir; O to 1 Ir", 0.17], ["C to 2 Ir; O to 1 Ir", 0.25], ["C to 2 Ir; O to 1 Ir", 0.3]], "structure_Å": "C1 0.00 0.00 1.64; H2 0.50 0.62 2.40; C3 -0.85 -1.03 2.14; H4 -0.97 -1.18 3.23; O5 -1.51 -1.85 1.41; Ir(s) -0.92 1.05 0.06; Ir(s) 1.21 -0.69 0.06; Ir(s) -1.26 -1.53 -0.66"}, "run_times": ["a search for a fragment's poses with the learned potential PET-MAD (77 atoms): 395 s on 16 vCPUs (AMD EPYC).", "relaxations with a learned potential, and not DFT (77 atoms): 26 s on one shared H100.", "rev-vdW-DF2 relaxation of a slab, 5 runs (72 to 77 atoms): 37 to 211 s each on 16 vCPUs (AMD EPYC, Intel Xeon).", "rev-vdW-DF2 single point on a slab, with a search for lower electronic states, 3 runs (72 to 77 atoms): 23 to 343 s each on 16 vCPUs (AMD EPYC).", "r²SCAN+rVV10 single point on a slab, with a search for lower electronic states, 2 runs (72 to 77 atoms): 120 to 212 s each on 16 vCPUs (AMD EPYC).", "optB88-vdW single point on a slab, with a search for lower electronic states, 2 runs (72 to 77 atoms): 48 to 134 s each on 16 vCPUs (AMD EPYC, Intel Xeon).", "RPBE single point on a slab, with a search for lower electronic states, 2 runs (72 to 77 atoms): 37 to 45 s each on 16 vCPUs (AMD EPYC).", "rev-vdW-DF2 force constants of an adsorbate by finite differences in the DFT code (77 atoms): 487 s on 16 vCPUs (AMD EPYC)."]}